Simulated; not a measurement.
{"formula": "Hg2CdS3", "space_group": "Cmc2_1", "property": "surface energy and band edges", "of": {"face": "(1 1 0)", "terminations": ["HgCdS2, with HgCdS2 at 2.07 Å beneath it as cut", "Hg2S2, with HgCdS2 at 2.08 Å beneath it as cut"]}, "method": {"name": "r²SCAN+rVV10 on a slab, with HSE06 for the band edges that are marked so", "program": "dft", "known_error": "In our tests on ten faces, ionisation energies were on average 0.4 eV off in HSE06 and 0.8 in r²SCAN, and up to 1.1 and 1.7 too low (MgO), and seven faces' affinities 0.3 and 0.4 eV off on average, and up to 0.9 and 1.2; the surface energy is untested."}, "notes": ["The cut breaks 6.1 Hg–S (2.55 Å) and 2.0 Cd–S (2.53 Å) bonds per nm², for the two new faces together.", "The slab's two sides differ, so its energy and stress are their means, and any pair of numbers is in the order of the terminations.", "The slab is bare and stoichiometric. A learned potential (PET-OMat) chose its cut and starting positions, from which r²SCAN+rVV10 relaxed it, with its middle held. A reconstruction may have been missed.", "The values leave out spin–orbit coupling."], "caution": "Some of these results are doubtful; see the notes after them.", "values": {"mean_surface_energy_J_per_m2": 0.36, "ionisation_energy_eV": [5.77, 5.31], "electron_affinity_eV": [5.36, 4.9], "ionisation_energy_hse06_eV": [6.11, 5.63], "electron_affinity_hse06_eV": [5.07, 4.6], "mean_tensile_surface_stress_averaged_over_directions_N_per_m": 0.2, "outer_atoms_move_out_from_slab_middle_A": [{"S": 0.1, "Cd": -0.61, "Hg": -0.22}, {"S": 0.01, "Hg": -0.2}]}, "structure": {"cell": {"a": 12.475, "b": 7.204, "c": 6.789}, "sites": [["Hg", "8b", 0.1667, 0.1674, 0], ["Cd", "4a", 0, 0.3338, 0.4987], ["S", "4a", 0, 0.3359, 0.1254], ["S", "8b", 0.1655, 0.1673, 0.6227]], "relaxed_in": "r²SCAN+rVV10", "starting_structure": "a calculated one from the Alexandria database", "slab": {"atoms": 36, "thickness_A": 18.7, "surface_cell": {"a": 6.79, "b": 7.2, "gamma": 90.0}}}, "ground_state": {"method": "r²SCAN+rVV10", "program": "dft", "energy_above_hull_meV_per_atom": 32, "magnetic_order": "none"}, "notes_on_the_results": {"notes": ["Relaxing moves Hg atoms by up to 1.3 Å, so the values are of a face that has rearranged, and may no longer end as it was cut.", "Another cut of this face gives 0.42 J/m².", "The remaining notes are on the crystal's structure and ground state.", "In r²SCAN+rVV10, a gap as narrow as this crystal's is often half the real one, or less."]}, "run_times": {"this_property": ["The learned potential PET-OMat, first guess at the structure, which DFT may not use (12 atoms): 11 s on 4 vCPUs (AMD EPYC).", "The learned potential PET-OMat, screening and relaxations of candidate slabs, 3 runs (at most 128 atoms): from 39 s (1 face) to 3.9 min (12 faces) on 16 vCPUs (Intel Xeon), summing to 5.3 min.", "r²SCAN+rVV10 relaxation in a fixed cell, 7 runs (cell with vacuum): from 22 s (24 atoms, 16 k-points, 7 steps) to 86 s (36 atoms, 16 k-points, 6 steps) on 16 vCPUs (AMD EPYC), summing to 6.5 min.", "r²SCAN+rVV10 single point, 9 runs (cell with vacuum): from 16 s (24 atoms, 9 k-points) to 45 s (36 atoms, 20 k-points) on 16 vCPUs (AMD EPYC), summing to 4.7 min.", "r²SCAN+rVV10 single point, 5 runs: from 27 s (24 atoms, 9 k-points, cell with vacuum) to 41 s (12 atoms, 150 k-points) on 4 vCPUs (AMD EPYC), summing to 2.8 min.", "r²SCAN+rVV10 single point with band energies, 3 runs (36 atoms, 20 k-points, cell with vacuum): from 48 s (bands at 16 k-points) to 70 s (bands at 20 k-points) on 16 vCPUs (AMD EPYC), summing to 2.9 min.", "r²SCAN+rVV10 single point with band energies (12 atoms, 64 k-points, bands at 1 k-point): 21 s on 4 vCPUs (AMD EPYC).", "HSE06 single point (12 atoms, 64 k-points): 36 s on 16 vCPUs (AMD EPYC).", "HSE06 single point, 3 runs (24 atoms, 9 k-points, cell with vacuum): 66 to 79 s each on 16 vCPUs (AMD EPYC), summing to 3.5 min.", "Together these used 6.5 vCPU-hours.", "These runs were for 4 cuts of its faces together."]}}